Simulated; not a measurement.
{"formula": "Mn5GeB2", "space_group": "I4/mcm", "property": "relaxed structure and formation energy", "method": {"name": "r²SCAN", "program": "dft", "known_error": "On magnetic metals in our tests, it missed measured formation enthalpies by 0.08 eV per atom and volumes by 2% on average. Its competing phases and elements may have used one too. Put on one zero, their energies agreed within 0.13 meV per atom in nine of ten, but about one magnetic run in fifty ended in another state."}, "notes": ["A learned potential took the relaxation's first steps, and DFT finished it. No distortion of lower symmetry was looked for, except any that an order of spins or orbitals brings, so the crystal may be unstable against one.", "The hull is built from a list of measured and predicted phases of these elements, in the same method. Most of those were relaxed by a learned potential and then loosely by DFT, which in a few left the potential's cell as it was.", "In our tests the cohesive energies of 22 transition metals missed by 0.4 eV per atom on average, and a compound carries its elements' errors in proportion.", "The states at the Fermi level are averaged over about 0.1 eV.", "A label such as Mn1 counts that element's sites, in the structure's order.", "Our list of phases has no other structure of this formula, so none was compared.", "r²SCAN can give a metal moments that are too large, or that the real one lacks, and can choose the wrong order."], "values": {"formation_energy_eV_per_atom": -0.258, "energy_above_hull_meV_per_atom": 53, "cohesive_energy_eV_per_atom": 4.31, "band_gap_eV": 0.0, "states_at_fermi_level_per_eV_per_atom": 0.57, "unenhanced_sommerfeld_coefficient_mJ_per_K2_per_mol_of_atoms": 1.34, "density_g_per_cm3": 7.15, "volume_Å3_per_atom": 10.71, "magnetic_order": "ferromagnetic", "kind_of_order_is_decided_in_this_method": true, "net_moment_μB_per_formula_unit": 10.61, "dimensions_of_bonding": 3, "is_polar": false, "nearest_neighbours_Å": {"B–B": 1.89, "Mn–B": 2.18, "Mn–Ge": 2.45}, "neighbours": {"Mn1": "4 B at 2.26 Å, 8 Mn at 2.53 Å and 2 Ge at 2.69 Å", "Mn2": "3 B (2 at 2.18 and 1 at 2.20 Å), 2 Ge at 2.45 Å and 9 Mn at 2.53 to 2.96 Å", "Ge": "10 Mn (8 at 2.45 and 2 at 2.69 Å)", "B": "1 B at 1.89 Å and 8 Mn (4 at 2.18, 2 at 2.20 and 2 at 2.26 Å)"}, "shortest_distances_of_other_pairs_Å": {"Ge–Ge": 3.99}, "lowest_mixture_of_other_formulas": [{"formula": "MnB", "space_group": "Pnma", "share_of_atoms": 0.5, "formation_energy_eV_per_atom": -0.468, "structure_is_from": "the Materials Project"}, {"formula": "Mn5Ge2", "space_group": "Ibam", "share_of_atoms": 0.292, "formation_energy_eV_per_atom": -0.169, "structure_is_from": "the Materials Project"}, {"formula": "Mn4Ge", "space_group": "I4/m", "share_of_atoms": 0.208, "formation_energy_eV_per_atom": -0.132, "structure_is_from": "our own calculations"}], "energy_above_that_mixture_meV_per_atom": 53}, "structure": {"cell": {"a": 5.645, "c": 10.761}, "sites": [["Mn", "4c", 0, 0, 0], ["Mn", "16l", 0.1706, 0.6706, 0.1314], ["Ge", "4a", 0, 0, 0.25], ["B", "8h", 0.3818, 0.8818, 0]], "relaxed_in": "r²SCAN", "before_relaxation": {"source": "a calculated one from the Alexandria database", "space_group": "I4/mcm", "cell": {"a": 5.617, "c": 10.487}, "sites": [["Mn", "4c", 0, 0, 0], ["Mn", "16l", 0.1682, 0.6682, 0.1321], ["Ge", "4a", 0, 0, 0.25], ["B", "8h", 0.3801, 0.8801, 0]]}}, "notes_on_the_results": {"notes": ["The formation energy is relative to antiferromagnetic δ-Mn (lower in r²SCAN than its usual form), diamond Ge and α-rhombohedral B.", "The relaxed crystal is itself among the listed phases, one built by analogy with a form of Mn₅SiB₂."]}, "run_times": {"relaxation_and_ground_state": ["The learned potential PET-OMat, first guess at the structure, which DFT may not use (16 atoms): 10 s on 4 vCPUs (Intel Xeon).", "r²SCAN single point, 13 runs: from 10 s (16 atoms, 75 k-points, spin-polarised) to 2.8 min (32 atoms, 128 k-points, spin-polarised, light settings) on 4 vCPUs, summing to 12 min.", "r²SCAN single point, 11 runs (spin-polarised): from 10 s to 23 s (both of those: 16 atoms, 245 k-points, light settings) on 16 vCPUs, summing to 3.1 min.", "r²SCAN single point, 3 runs (32 atoms, spin-polarised): from 4 s (294 k-points) to 5 s (300 k-points) on one H100 GPU, summing to 12 s.", "r²SCAN relaxation, 3 runs (spin-polarised, 8 steps): from 21 s (16 atoms, 245 k-points) to 90 s (32 atoms, 128 k-points) on 16 vCPUs (Intel Xeon), summing to 3.3 min.", "r²SCAN relaxation, 3 runs (spin-polarised): from 44 s (16 atoms, 200 k-points, 9 steps) to 71 s (32 atoms, 128 k-points, 9 steps) on 4 vCPUs (AMD EPYC 9R45), summing to 3.0 min.", "r²SCAN relaxation (16 atoms, 200 k-points, spin-polarised, 8 steps): 5 s on one H100 GPU.", "r²SCAN single point (16 atoms, 245 k-points, spin-polarised, light settings): 87 s on 16 vCPUs (Intel Xeon).", "r²SCAN single point with band energies (16 atoms, 600 k-points, bands at 114 k-points, spin-polarised): 66 s on 4 vCPUs (Intel Xeon 6975P-C).", "Together these used 3.2 vCPU-hours and 18 s of an H100."]}}